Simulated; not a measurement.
{"formula": "ZnSiAsP", "space_group": "I2_12_12_1", "property": "point defect", "of": {"defect": "Si vacancy"}, "method": {"name": "HSE06 supercell at one k-point, with the atoms held where r²SCAN left them after a search in PBEsol, and corrected for its size", "program": "VASP 6.6.1, with our DFT code for the band gap and the permittivities, our DFT code for the search for higher spins, and pydefect 0.10.1 for the correction"}, "notes": ["At a charge of −2 or above, the vacancy's holes can bond the anions around it in many ways. So further starting structures brought those anions together, or moved one towards the empty site. The most promising new structures, if any, were also relaxed in r²SCAN, and count where it finds them clearly lower. A still lower one isn't ruled out.", "The remaining notes are on the crystal's structure and ground state.", "The gap in r²SCAN is typically 20 to 30% too narrow, by our tests."], "caution": "Some of these results are doubtful; see the notes after them.", "values": {"host_band_gap_eV": 1.81, "stable_charges": null, "transition_levels": [{"charges": "+2/+1", "above_valence_band_eV": 0.31, "below_conduction_band_eV": 1.5}, {"charges": "+1/0", "above_valence_band_eV": 0.49, "below_conduction_band_eV": 1.32}, {"charges": "0/-2", "above_valence_band_eV": null, "below_conduction_band_eV": null}, {"charges": "-2/-3", "above_valence_band_eV": null, "below_conduction_band_eV": null}]}, "structure": {"cell": {"a": 5.471, "b": 5.509, "c": 10.694}, "sites": [["Zn", "4c", 0, 0.25, 0.1175], ["Si", "4c", 0, 0.25, 0.6213], ["As", "4a", 0.26, 0, 0.25], ["P", "4b", 0.25, 0.5197, 0]], "relaxed_in": "r²SCAN", "starting_structure": "a calculated one from the Materials Project"}, "ground_state": {"method": "r²SCAN", "program": "our DFT code", "energy_above_hull_meV_per_atom": 8, "magnetic_order": "none"}, "notes_on_the_results": {"notes": ["Charges from +2 to −4 were calculated, in a supercell of 48 atoms whose images lie 10.2 Å apart. There, at one mean-value k-point, away from Γ, VASP relaxed 49 defect structures with PBEsol, and then, with r²SCAN, the best at each charge that the defect held. A relaxation stops, often at its first step in the second functional, once it is predicted to gain under 4 meV more in the first or 8 meV in the second, and that gain is counted. One that runs out of steps may have up to 50 meV left. The size correction (after Kumagai and Oba) uses a static permittivity of 11.9.", "VASP then ran HSE06 on seven of the defect's structures and on the perfect cell, with the atoms held. Those are the states that were stable in r²SCAN or might become so, and the hybrid hasn't tested any other charge. The valence-band top is the perfect cell's highest level, moved by r²SCAN's step from its k-point to the true top, and the gap of 1.8 eV is HSE06's by our DFT code.", "A hybrid can put a charge's structures and spins in another order than r²SCAN does, and tends to favour bonds between anions. So any other one that r²SCAN had relaxed was to be repeated too, if by r²SCAN's differences of energy it would come within 0.2 eV of being stable in HSE06, or within 0.8 eV where it has more such bonds than r²SCAN's choice. That added five runs, at a charge of −1 and −2. For the charge of −1, a state with two more such bonds lies 0.17 eV below the first one that HSE06 ran, and takes its place. r²SCAN had put it about as low as its own choice.", "The level (+2/+1) lies 0.31 eV above the valence-band top and 1.50 eV below the conduction-band bottom. (+1/0) lies 0.49 eV above the valence-band top and 1.32 eV below the conduction-band bottom.", "At a charge of −3, with one unpaired electron and 61% of the atoms' spin on two As, its 2 nearest P (at first 2.27 Å away) move about 0.1 Å inwards, and its 2 nearest As (at first 2.35 Å away) move about 0.3 Å inwards. At a charge of −2, its 2 nearest P (at first 2.27 Å away) move about 0.1 Å inwards, and its 2 nearest As (at first 2.35 Å away) move about 0.4 Å inwards, and two As have formed a bond of 2.75 Å. At a charge of 0, one As atom nearby moves 2.1 Å, into the empty site, and then has 2 P at 2.36 Å and 1 As at 2.49 Å. At a charge of +1, with one unpaired electron and 42% of the atoms' spin on one Si, one As atom nearby moves 2.0 Å, into the empty site, and then has 2 P at 2.37 Å and 1 As at 2.48 Å. At a charge of +2, one As atom nearby moves 2.0 Å, into the empty site, and then has 2 P at 2.37 Å and 1 As at 2.47 Å.", "Where a closed shell's last filled and first empty orbitals lay close in energy and were at least partly localised, our DFT code relaxed it in r²SCAN both without spin and as a triplet. For the charge of −2, where they lay 0.51 eV apart, the triplet lies 0.12 eV higher than the closed shell. So the spin at −2 is unsure in r²SCAN. Our DFT code then ran HSE06 on both spins, each held at its own structure in r²SCAN. In HSE06 the triplet at −2 is 0.30 eV higher than the closed shell. No state with opposed spins and no net moment was sought.", "At a charge of 0, +1 and +2 it has in effect become As on Si's site beside a vacancy of As. No barrier to that change was calculated, so a plain vacancy may persist, with other levels. Only the nearest neighbours are listed, so longer bonds may be left out.", "The closed shell at a charge of −4 didn't come out stable, but may be, since in r²SCAN the size correction and the valence-band top's move to HSE06's come to over two thirds of its level's height.", "The charge +1 is stable by only 0.09 eV, which is within this method's error, so it may not be stable at all.", "Separate calculations, on this crystal or similar ones, suggest that, at a charge of −4, the vacancy may have a lower structure than this search found, in which an atom of another element has left its own site for the empty one. So the values that this is estimated to change most aren't given, and others may be off by some tenths of an eV. The other values and notes are for the structures that were found, which may persist behind a barrier that wasn't calculated."], "on_the_method": {"known_error": "This sort of defect wasn't checked systematically, but donors' levels deeper than 0.1 eV were 0.3 eV from measured ones on average, and anion vacancies' 0.5 eV."}}, "run_times": {"this_property": ["Our DFT code, r²SCAN single point (8 atoms, 72 k-points): 11 s on 4 vCPUs (Intel Xeon Platinum 8259CL).", "Our DFT code, HSE06 single point with band energies (8 atoms, 5×5×5 k-mesh, bands at 3 k-points): 69 s on 16 vCPUs (AMD EPYC).", "Our DFT code, r²SCAN single point with band energies (8 atoms, 128 k-points, bands at 4 k-points): 10 s on 4 vCPUs (AMD EPYC).", "Our DFT code, r²SCAN DFPT Γ-point phonons, permittivity and Born charges with their ground state (8 atoms, 128 k-points, 432-point k-mesh for the density and further k-points of its own for the field's response): 43 s on 16 vCPUs (AMD EPYC).", "pydefect, finite-size charge corrections, 59 runs: 1 to 3 s each on 4 vCPUs (AMD EPYC), summing to 2.1 min.", "Our DFT code, r²SCAN relaxation of a supercell's atoms, to compare its spins, 2 runs (47 atoms, 1 k-point): 48 s (3 steps) and 3.6 min (spin-polarised, 6 steps) on 4 vCPUs (Intel Xeon).", "Our DFT code, HSE06 single point of a supercell, to compare its spins, 2 runs (47 atoms, 1 k-point): 44 s and 1.7 min (spin-polarised) on 4 vCPUs (Intel Xeon).", "Its runs, timed or not, include those on the perfect crystal, and the semilocal search for the defect's structures."]}}